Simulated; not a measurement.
{"formula": "BaNi2Al3", "space_group": "Cmcm", "property": "Bader charges", "method": {"name": "r²SCAN, with Bader's analysis of the density", "program": "our DFT code", "known_error": "In our tests on over 100 crystals, our DFT code's and VASP's mean charges of an element differed by 0.01 e in the median, and by about 0.3 e at most, in perchlorates, where our DFT code's match a calculation with all the electrons."}, "notes": ["A Bader charge is not an oxidation state: in a salt it's usually smaller, and in an alloy it also counts how the atoms share the space.", "Our own script averages the atoms' charges, and gives any maximum of the density on a bond between two like atoms of a non-metal or metalloid to those atoms.", "Electrons between the atoms, as in an electride, count as an atom's unless the density has a maximum there."], "values": {"mean_charges_e": {"Ba": 1.02, "Ni": -2.09, "Al": 1.05}, "mean_basin_volumes_Å3": {"Ba": 25.3, "Ni": 22.7, "Al": 12.4}}, "structure": {"cell": {"a": 10.835, "b": 7.718, "c": 5.165}, "sites": [["Ba", "4c", 0, 0.14, 0.25], ["Ni", "8e", 0.3108, 0, 0], ["Al", "4c", 0, 0.5701, 0.25], ["Al", "8g", 0.2088, 0.7728, 0.25]], "relaxed_in": "r²SCAN", "starting_structure": "a calculated one from the Alexandria database"}, "ground_state": {"method": "r²SCAN", "program": "our DFT code", "energy_above_hull_meV_per_atom": 42, "magnetic_order": "none"}, "run_times": {"this_property": ["Our DFT code, r²SCAN single point with Bader charges (12 atoms, 420 k-points): 25 s on 16 vCPUs (AMD EPYC)."]}}